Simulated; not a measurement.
{"formula": "HfO2", "crystal": "monoclinic HfO2", "space_group": "P2_1/c", "property": "how much a point defect lowers the lattice thermal conductivity", "of": {"defect": "Si on Hf's site", "site": "4e (0.2237, 0.0417, 0.2922)", "charge": 0, "unpaired_electrons": 0, "guest's_distance_from_that_site_in_r²SCAN_Å": 0.51, "masses_amu": {"Si": 28.1, "Hf": 178.5}, "1e20_per_cm3_as_percent_of_the_atoms": 0.11}, "series": ["Defects on Hf's site in monoclinic HfO2, at a charge of 0, as scatterers of heat", "Si on Hf's site in monoclinic HfO2, at each charge, as a scatterer of heat", "Si on Hf's site in different crystals, at a charge of 0, as a scatterer of heat"], "method": {"programs": "VASP 6.6.1 for the forces, phono3py 4.13 for three-phonon scattering and the Boltzmann equation, FourPhonon 1.3 for four-phonon scattering, and our own scripts for the sum over the three lowest branches, isotope scattering (by Tamura's formula), relaxations, force constants and T-matrix", "steps": ["The defect's spin and starting structure were taken from a separate search of ours in VASP, among several structures. By that search's energies in r²SCAN, set against HSE06's band edges, this is its stable charge for Fermi levels from 0.96 to 4.47 eV above the valence-band top, in a gap of 5.68 eV.", "It was relaxed in r²SCAN in supercells of 72 and 144 sites, and from r²SCAN's structure in HSE06 and in PBEsol in 72, each at that method's own lattice constants. Its distances and stretching constants are given for the large supercell in r²SCAN, and for the small one in the other two.", "In each of those, force constants were calculated for the guest and its first neighbours, and for any far-moved or spin-bearing atoms and their neighbours, by moves of ±0.02 Å, with symmetry used for equivalent atoms. In r²SCAN's small supercell that was done for the nearest 17 atoms, out to about the second neighbours, and every method takes the outer ones' part from there. HSE06 and PBEsol take the change from the small supercell to the large one from r²SCAN. Further out, to about 9 Å, the change in the force constants comes from the defect's strain and the pure crystal's third-order constants.", "Each phonon's rate of scattering is the T-matrix's, which holds to all orders for one defect in an endless crystal (after Mingo and others, 2010). It's averaged over the defect's orientations, multiplied by the concentration, and added to the phonon's other rates. A rate that is given for a frequency is a weighted mean over the phonons within about 12% of it, each scaled to it as the fourth power (or within about 20% and as the square, for the pure crystal's). So near a sharp resonance it can be far from the rate at that very frequency. Mass and bonds interfere, so their separate parts don't add up to the whole. A resonance here is a frequency at which one scattering channel's phase shift rises through an odd multiple of π/2, where that channel scatters as strongly as it can. It may be sharp or very broad, and is counted only if the shift goes on by at least 0.1π before it falls back. The shifts are found with the crystal's spectrum smoothed over about 0.2% of its highest frequency, so a resonance that needs a sharper feature of that spectrum, such as a flat band's edge, isn't counted. In 200 tests on coarser grids of frequencies and wavevectors, 96% gave the same result within 3%. In the others the lowest resonance moved by up to 60%, or was found on only one grid.", "The pure crystal was relaxed in each method, at 0 K and with no thermal expansion. HSE06's was relaxed in r²SCAN with the hybrid's change in the forces and stress added, as found in a supercell of 72 atoms.", "Its harmonic force constants come from moving each atom by ±0.02 Å, in r²SCAN in a supercell of 144 atoms. HSE06's and PBEsol's are those, plus the method's own difference from r²SCAN in 72 atoms. Each supercell has one k-point, away from Γ, and a cutoff of 420 eV. The dipoles' long-range part has VASP's Born charges in PBEsol, and the electronic permittivity in r²SCAN from our DFT code. It's multiplied by 1.03 in HSE06 and 0.92 in PBEsol, as fitted to their distant force constants.", "Its third- and fourth-order constants were fitted to the forces in small, randomly shaken supercells, in r²SCAN and in PBEsol. HSE06 has no fit of its own. It takes r²SCAN's, with the third order multiplied by 1.02, the ratio of the two methods' cubic forces in one shaken supercell.", "The conductivity is the lattice's alone, with three-phonon, four-phonon and natural isotope scattering, and is a mean over directions unless one is named. Relaxation times were summed over a mesh of 2,197 wavevectors, except in the three lowest branches, which our own script summed over 6,000 distinct ones that crowd towards Γ. There the three- and four-phonon rates are interpolated, with the three-phonon ones near Γ calculated on meshes two and four times as fine. For longer waves than were calculated, both are taken to fall as the square of the frequency. What the full solution of the Boltzmann equation adds to the relaxation times' result was taken from a mesh of 125 wavevectors, and the tunnelling between branches was added."], "known_error": "This method missed our pass mark against measurements at 300 K. For 11 impurities that give few free carriers, r²SCAN's added thermal resistivity is typically off by a factor of 1.6, either way, where the mark was 1.5. The worst three are off by 2.5 to 3, and the conductivity itself typically by 22%. Of 21 pairs of their samples that differ clearly, 15 are in the right order. A twelfth impurity gave no result. No oxide is in that check. The change in the force constants is cut off beyond the nearest atoms, in every method alike. Against r²SCAN's own forces for a frozen sound wave, on ten dopants, that put the bonds' part of the scattering off by about 10% in the middle of the acoustic band, and by a typical factor of 1.5 (2.7 at worst) at the lowest frequencies tested, either way. Against published calculations of 12 defects, r²SCAN's added resistivity is within 40% for nine. For three shallow dopants it's about two to four times smaller than theirs, which we haven't explained."}, "results": {"r²SCAN": {"mean_conductivity_at_300_K_W_per_m_K": {"pure": 13.1, "1e17 per cm³": 13.1, "1e18 per cm³": 13.0, "1e19 per cm³": 12.6, "1e20 per cm³": 9.77, "1e21 per cm³": 4.85}, "defects_per_cm3_that_lower_it_by": {"a tenth": 2.8e+19, "half": 4.3e+20}, "with_1e20_defects_per_cm3": {"fall_at_300_K_percent": 25, "added_thermal_resistivity_at_300_K_m_K_per_kW": 26, "conductivity_at_300_K_with_part_of_the_scattering_W_per_m_K": {"the change of mass alone": 12.3, "the change of the bonds alone": 9.38}, "other_conductivities_W_per_m_K": {"along a, at 300 K": {"pure": 13.1, "with_defects": 9.74}, "along b, at 300 K": {"pure": 14.9, "with_defects": 11.0}, "across a and b, at 300 K": {"pure": 11.2, "with_defects": 8.57}, "at 200 K": {"pure": 21.7, "with_defects": 13.8}, "at 400 K": {"pure": 9.51, "with_defects": 7.71}, "at 600 K": {"pure": 6.32, "with_defects": 5.54}, "with boundaries that limit free paths to 20 nm, at 300 K": {"pure": 5.41, "with_defects": 4.37}, "with boundaries that limit free paths to 100 nm, at 300 K": {"pure": 8.42, "with_defects": 6.25}, "with boundaries that limit free paths to 1000 nm, at 300 K": {"pure": 11.4, "with_defects": 8.27}}, "below_which_half_of_the_heat_is_carried_by_relaxation_times_at_300_K": {"frequency_THz": {"pure": 2.3}, "free_path_nm": {"pure": 41}}, "mean_scattering_rates_of_phonons_at_300_K_per_ns": {"1.5 THz": {"by_the_defects": 8.7, "by_their_mass_alone": 0.72, "by_their_bonds_alone": 14, "in_the_pure_crystal": 40}, "2 THz": {"by_the_defects": 35, "by_their_mass_alone": 2.2, "by_their_bonds_alone": 84, "in_the_pure_crystal": 61}, "3 THz": {"by_the_defects": 88, "by_their_mass_alone": 13, "by_their_bonds_alone": 91, "in_the_pure_crystal": 120}, "4 THz": {"by_the_defects": 100, "by_their_mass_alone": 37, "by_their_bonds_alone": 97, "in_the_pure_crystal": 180}, "6 THz": {"by_the_defects": 120, "by_their_mass_alone": 51, "by_their_bonds_alone": 110, "in_the_pure_crystal": 330}, "8 THz": {"by_the_defects": 160, "by_their_mass_alone": 19, "by_their_bonds_alone": 150, "in_the_pure_crystal": 670}}}, "lowest_resonance": {"frequency_THz": 4.4}, "the_guest's_neighbours": [{"to": "1 O", "distance_Å": 1.64, "stretching_constant_eV_per_Å2": 20.0}, {"to": "1 O", "distance_Å": 1.67, "stretching_constant_eV_per_Å2": 16.9}, {"to": "1 O", "distance_Å": 1.71, "stretching_constant_eV_per_Å2": 11.8}, {"to": "1 O", "distance_Å": 1.73, "stretching_constant_eV_per_Å2": 10.3}, {"to": "1 O", "distance_Å": 2.66, "stretching_constant_eV_per_Å2": -3.2}, {"to": "1 O", "distance_Å": 2.79, "stretching_constant_eV_per_Å2": -2.7}, {"to": "1 O", "distance_Å": 2.87, "stretching_constant_eV_per_Å2": -1.5}], "Hf's_neighbours_in_the_pure_crystal": [{"to": "1 O", "distance_Å": 2.03, "stretching_constant_eV_per_Å2": 7.6}, {"to": "1 O", "distance_Å": 2.04, "stretching_constant_eV_per_Å2": 6.7}, {"to": "2 O", "distance_Å": 2.13, "stretching_constant_eV_per_Å2": 4.0}, {"to": "1 O", "distance_Å": 2.15, "stretching_constant_eV_per_Å2": 3.6}, {"to": "1 O", "distance_Å": 2.22, "stretching_constant_eV_per_Å2": 0.2}, {"to": "1 O", "distance_Å": 2.24, "stretching_constant_eV_per_Å2": 1.1}], "principal_stiffnesses_against_moving_that_atom_alone_eV_per_Å2": {"Si": [24.5, 35.5, 39.4], "Hf in the pure crystal": [23.6, 24.7, 25.1]}}, "HSE06": {"mean_conductivity_at_300_K_W_per_m_K": {"pure": 13.0, "1e17 per cm³": 13.0, "1e18 per cm³": 13.0, "1e19 per cm³": 12.5, "1e20 per cm³": 9.66, "1e21 per cm³": 4.76}, "defects_per_cm3_that_lower_it_by": {"a tenth": 2.7e+19, "half": 4.1e+20}, "with_1e20_defects_per_cm3": {"fall_at_300_K_percent": 26, "added_thermal_resistivity_at_300_K_m_K_per_kW": 27, "conductivity_at_300_K_with_part_of_the_scattering_W_per_m_K": {"the change of mass alone": 12.2, "the change of the bonds alone": 9.29}, "other_conductivities_W_per_m_K": {"along a, at 300 K": {"pure": 13.2, "with_defects": 9.69}, "along b, at 300 K": {"pure": 14.6, "with_defects": 10.7}, "across a and b, at 300 K": {"pure": 11.4, "with_defects": 8.6}, "at 200 K": {"pure": 21.7, "with_defects": 13.6}, "at 400 K": {"pure": 9.49, "with_defects": 7.63}, "at 600 K": {"pure": 6.31, "with_defects": 5.51}, "with boundaries that limit free paths to 20 nm, at 300 K": {"pure": 5.4, "with_defects": 4.34}, "with boundaries that limit free paths to 100 nm, at 300 K": {"pure": 8.4, "with_defects": 6.18}, "with boundaries that limit free paths to 1000 nm, at 300 K": {"pure": 11.3, "with_defects": 8.17}}, "below_which_half_of_the_heat_is_carried_by_relaxation_times_at_300_K": {"frequency_THz": {"pure": 2.3}, "free_path_nm": {"pure": 41}}, "mean_scattering_rates_of_phonons_at_300_K_per_ns": {"1.5 THz": {"by_the_defects": 9.1, "by_their_mass_alone": 0.7, "by_their_bonds_alone": 14, "in_the_pure_crystal": 40}, "2 THz": {"by_the_defects": 37, "by_their_mass_alone": 2.1, "by_their_bonds_alone": 86, "in_the_pure_crystal": 61}, "3 THz": {"by_the_defects": 92, "by_their_mass_alone": 12, "by_their_bonds_alone": 95, "in_the_pure_crystal": 120}, "4 THz": {"by_the_defects": 110, "by_their_mass_alone": 37, "by_their_bonds_alone": 97, "in_the_pure_crystal": 190}, "6 THz": {"by_the_defects": 120, "by_their_mass_alone": 51, "by_their_bonds_alone": 110, "in_the_pure_crystal": 330}, "8 THz": {"by_the_defects": 160, "by_their_mass_alone": 20, "by_their_bonds_alone": 150, "in_the_pure_crystal": 670}}}, "lowest_resonance": {"frequency_THz": 4.4}, "the_guest's_neighbours": [{"to": "1 O", "distance_Å": 1.64, "stretching_constant_eV_per_Å2": 20.2}, {"to": "1 O", "distance_Å": 1.66, "stretching_constant_eV_per_Å2": 18.1}, {"to": "1 O", "distance_Å": 1.7, "stretching_constant_eV_per_Å2": 13.1}, {"to": "1 O", "distance_Å": 1.72, "stretching_constant_eV_per_Å2": 11.4}, {"to": "1 O", "distance_Å": 2.7, "stretching_constant_eV_per_Å2": -3.1}, {"to": "1 O", "distance_Å": 2.82, "stretching_constant_eV_per_Å2": -2.8}, {"to": "1 O", "distance_Å": 2.9, "stretching_constant_eV_per_Å2": -1.5}], "Hf's_neighbours_in_the_pure_crystal": [{"to": "1 O", "distance_Å": 2.03, "stretching_constant_eV_per_Å2": 7.2}, {"to": "1 O", "distance_Å": 2.04, "stretching_constant_eV_per_Å2": 6.5}, {"to": "2 O", "distance_Å": 2.12, "stretching_constant_eV_per_Å2": 4.0}, {"to": "1 O", "distance_Å": 2.15, "stretching_constant_eV_per_Å2": 3.6}, {"to": "1 O", "distance_Å": 2.22, "stretching_constant_eV_per_Å2": -0.2}, {"to": "1 O", "distance_Å": 2.23, "stretching_constant_eV_per_Å2": 1.0}], "principal_stiffnesses_against_moving_that_atom_alone_eV_per_Å2": {"Si": [25.2, 36.9, 40.3], "Hf in the pure crystal": [24.0, 25.2, 25.5]}}, "PBEsol": {"mean_conductivity_at_300_K_W_per_m_K": {"pure": 13.2, "1e17 per cm³": 13.2, "1e18 per cm³": 12.9, "1e19 per cm³": 11.6, "1e20 per cm³": 7.59, "1e21 per cm³": 2.72}, "defects_per_cm3_that_lower_it_by": {"a tenth": 7.6e+18, "half": 1.5e+20}, "with_1e20_defects_per_cm3": {"fall_at_300_K_percent": 43, "added_thermal_resistivity_at_300_K_m_K_per_kW": 56, "conductivity_at_300_K_with_part_of_the_scattering_W_per_m_K": {"the change of mass alone": 12.4, "the change of the bonds alone": 8.22}, "other_conductivities_W_per_m_K": {"along a, at 300 K": {"pure": 13.0, "with_defects": 7.35}, "along b, at 300 K": {"pure": 15.4, "with_defects": 8.87}, "across a and b, at 300 K": {"pure": 11.3, "with_defects": 6.56}, "at 200 K": {"pure": 22.2, "with_defects": 9.71}, "at 400 K": {"pure": 9.56, "with_defects": 6.27}, "at 600 K": {"pure": 6.33, "with_defects": 4.74}, "with boundaries that limit free paths to 20 nm, at 300 K": {"pure": 5.37, "with_defects": 4.25}, "with boundaries that limit free paths to 100 nm, at 300 K": {"pure": 8.44, "with_defects": 5.73}, "with boundaries that limit free paths to 1000 nm, at 300 K": {"pure": 11.4, "with_defects": 6.73}}, "below_which_half_of_the_heat_is_carried_by_relaxation_times_at_300_K": {"frequency_THz": {"pure": 2.3}, "free_path_nm": {"pure": 42}}, "mean_scattering_rates_of_phonons_at_300_K_per_ns": {"1.5 THz": {"by_the_defects": 53, "by_their_mass_alone": 0.75, "by_their_bonds_alone": 20, "in_the_pure_crystal": 40}, "2 THz": {"by_the_defects": 46, "by_their_mass_alone": 2.3, "by_their_bonds_alone": 39, "in_the_pure_crystal": 60}, "3 THz": {"by_the_defects": 87, "by_their_mass_alone": 12, "by_their_bonds_alone": 80, "in_the_pure_crystal": 120}, "4 THz": {"by_the_defects": 100, "by_their_mass_alone": 38, "by_their_bonds_alone": 91, "in_the_pure_crystal": 180}, "6 THz": {"by_the_defects": 110, "by_their_mass_alone": 51, "by_their_bonds_alone": 99, "in_the_pure_crystal": 320}, "8 THz": {"by_the_defects": 140, "by_their_mass_alone": 20, "by_their_bonds_alone": 140, "in_the_pure_crystal": 670}}}, "lowest_resonance": {"frequency_THz": 0.82}, "the_guest's_neighbours": [{"to": "1 O", "distance_Å": 1.66, "stretching_constant_eV_per_Å2": 17.3}, {"to": "1 O", "distance_Å": 1.69, "stretching_constant_eV_per_Å2": 14.7}, {"to": "2 O", "distance_Å": 1.74, "stretching_constant_eV_per_Å2": 9.6}, {"to": "1 O", "distance_Å": 2.55, "stretching_constant_eV_per_Å2": -4.0}, {"to": "1 O", "distance_Å": 2.66, "stretching_constant_eV_per_Å2": -3.5}, {"to": "1 O", "distance_Å": 2.87, "stretching_constant_eV_per_Å2": -1.4}], "Hf's_neighbours_in_the_pure_crystal": [{"to": "1 O", "distance_Å": 2.03, "stretching_constant_eV_per_Å2": 7.2}, {"to": "1 O", "distance_Å": 2.04, "stretching_constant_eV_per_Å2": 6.7}, {"to": "2 O", "distance_Å": 2.13, "stretching_constant_eV_per_Å2": 4.1}, {"to": "1 O", "distance_Å": 2.15, "stretching_constant_eV_per_Å2": 3.5}, {"to": "1 O", "distance_Å": 2.22, "stretching_constant_eV_per_Å2": 0.3}, {"to": "1 O", "distance_Å": 2.22, "stretching_constant_eV_per_Å2": 1.7}], "principal_stiffnesses_against_moving_that_atom_alone_eV_per_Å2": {"Si": [20.0, 30.1, 33.5], "Hf in the pure crystal": [23.0, 24.4, 24.5]}}}, "agreement": "At 300 K, 1e20 of these defects per cm³ lower the mean conductivity by 25% in r²SCAN, 26% in HSE06 and 43% in PBEsol. So the methods disagree on the added resistivity, whose largest value is 2.17 times the smallest. Beside that of the Hf that it replaces, the guest's mean stiffness is 35% higher in r²SCAN, 37% higher in HSE06 and 16% higher in PBEsol. In every method the change of the bonds alone scatters more than that of mass. The lowest resonance is at 4.4 THz in r²SCAN, 4.4 THz in HSE06 and 0.82 THz in PBEsol.", "structure": {"host": {"cell_in_Å": {"r²SCAN": {"a": 5.09, "b": 5.158, "c": 5.266, "β": 99.473}, "HSE06": {"a": 5.091, "b": 5.147, "c": 5.263, "β": 99.523}, "PBEsol": {"a": 5.075, "b": 5.156, "c": 5.243, "β": 99.625}}, "sites_in_r²SCAN": [["Hf", "4e", 0.2237, 0.0417, 0.2922], ["O", "4e", 0.0523, 0.7422, 0.5209], ["O", "4e", 0.4295, 0.1655, 0.6568]], "starting_structure": "a measured one from the Crystallography Open Database"}, "the_guest's_place_in_r²SCAN_as_fractions_of_the_cell": [0.32, 0.027, 0.284], "nearby_atoms_in_r²SCAN_in_Å_from_the_guest_with_x_along_a_and_y_in_the_plane_of_a_and_b": [["Si", 0.0, 0.0, 0.0], ["O", 1.29, -0.99, 0.26], ["O", 0.59, 1.38, -0.72], ["O", -0.99, -0.94, -1.03], ["O", 0.12, 0.59, 1.62], ["O", -1.68, -1.56, 1.34], ["O", -2.23, 1.28, 1.08], ["O", -1.8, 1.36, -1.78], ["Hf", 1.97, -0.37, 2.22], ["O", 2.99, 1.18, 1.0], ["O", 1.68, -1.87, -2.29], ["Hf", -0.12, 2.22, -2.6]]}, "notes": {"on all the methods": ["These values are for this defect alone, spread at random, with no clusters or precipitates. The higher concentrations may be far more than the crystal can dissolve.", "In r²SCAN the guest has moved 0.5 Å off the site of the Hf that it replaces, so it isn't a plain substitution.", "Spin–orbit coupling is left out.", "In r²SCAN, the added resistivity at 1e20 per cm³ changes by 0.83% without the finest mesh of wavevectors, by relaxation times, and by 0.34% if the second neighbours' own force constants come from the strain alone.", "One of the pure crystal's shear moduli can be found from its long waves in two ways, which elasticity requires to agree. As speeds of sound, they differ by 9% in r²SCAN, probably from errors in the supercell's most distant force constants. ", "The fit of r²SCAN's third-order constants leaves 9.4% of the cubic forces unexplained, against 3 to 6% in most of our crystals, so the pure crystal's scattering is less sure.", "The pure crystal's own force constants and scattering rates were calculated once beforehand, in 731 core-hours, which the runs below leave out."], "on PBEsol": ["An atom beside the defect is held so loosely that it would move by 0.28 Å (root mean square) along its softest direction at 300 K, against 0.10 Å in the pure crystal. Harmonic force constants describe that poorly, so these values are rough."]}, "run_times": ["r²SCAN relaxation in VASP (72 atoms): 654 s on 16 vCPUs (AMD EPYC).", "r²SCAN force constants in VASP, 4 runs (72 atoms): 874 to 2,754 s each on 16 vCPUs (AMD EPYC, Intel Xeon).", "the change in the force constants, and the supercell's stability, 4 runs: 1 to 2 s each on 4 vCPUs (AMD EPYC, Intel Xeon).", "r²SCAN relaxation in VASP (144 atoms): 847 s on 32 vCPUs (AMD EPYC).", "r²SCAN force constants in VASP, 8 runs (144 atoms): 2,036 to 3,590 s each on 32 vCPUs (AMD EPYC, Intel Xeon).", "the T-matrix, and the Boltzmann equation in phono3py, 3 runs: 179 to 273 s each on 16 vCPUs (AMD EPYC, Intel Xeon).", "the scattering's phase shifts, for any resonances, 3 runs: 51 to 82 s each on 16 vCPUs (AMD EPYC).", "HSE06 relaxation in VASP (72 atoms): 1,163 s on 16 vCPUs (Intel Xeon).", "HSE06 force constants in VASP, 16 runs (72 atoms): 1,858 to 3,413 s each on 16 vCPUs (AMD EPYC, Intel Xeon).", "PBEsol relaxation in VASP (72 atoms): 243 s on 16 vCPUs (AMD EPYC).", "PBEsol force constants in VASP, 2 runs (72 atoms): 311 to 2,635 s each on 16 vCPUs (AMD EPYC)."]}